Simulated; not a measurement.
{"film": "amorphous In–Ga–Zn oxide (In:Ga:Zn = 1:2:1)", "defect": "one added H", "method": "Plane-wave PAW DFT in VASP 6.6.1, with the potentials In_d, Ga_d_GW, Zn, O and H, at 450 eV, in a periodic amorphous cell of about 72 metal atoms, made self-consistent at the one k-point (¼, ¼, ¼). Each run begins with a rough one in PBEsol, which in a charged cell gives a BRMIX warning, as it starts from neutral atoms. Every run is a single point at a structure that r²SCAN relaxed in our DFT code, in a cell that a learned potential had quenched. A defect's structure is a minimum from a search about one site. It needn't be the lowest there, nor its charge the stable one. The cell has one defect for about 100 O, and a uniform background cancels any charge. Its O are matched to the perfect film's by the least movement, which also names any vacant site, and a distance from the defect is from the nearest of that site and its H. r²SCAN and LAK are meta-GGAs, and HSE06 is a screened hybrid. A quadrupole coupling, as NMR sees it, is C_Q = eQV_zz/h, where V_zz is the largest principal value in size of the electric field gradient at the nucleus, with the atoms at rest and no spin. η is that tensor's asymmetry, from 0 to 1, and near 1 the sign of C_Q means little. Q is 2.85783 for ²H, −25.58 for ¹⁷O, 772 for ¹¹⁵In, 107 for ⁷¹Ga and 122 for ⁶⁷Zn, in mb (Pyykkö, Mol. Phys. 116, 1328, 2018), the last good to 8%. The cores are frozen, so their polarisation is left out. The atoms described are any H, any hydroxyl's O, the nearest metal to any H on metal and, where electrons are trapped, the nearby metal or pair of metals whose spheres gain most s electrons in r²SCAN. Beside an H, those must also match the metals that hold the electrons in our DFT code. If that leaves no O or no metal, the most changed one is added, which is that within 4 Å whose 1s level the defect moves most, up or down. In, Ga and Zn count as bonded to O within 2.65, 2.35 and 2.5 Å, and to H within 2.45, 2.2 and 2.25, and H to O within 1.3.", "film's_making": "The film is modelled by 8 cubic, periodic and stoichiometric cells of 171 atoms, with no surface and no hydrogen of their own. A learned potential cooled each from a melt, at 10 K/ps from 1,900 to 700 K, at no pressure. r²SCAN relaxed the cells to zero pressure, though a cube keeps a shear stress of about 1 GPa, and aged them: it put a vacancy (neutral, and +2) or a proton at each O, or a hydride beside each metal atom, relaxed, undid that and relaxed again, and kept any form that was over 0.04 eV lower with no O–O or metal–metal bond. A wider search can still find lower ones. A sputtered or ALD film isn't made so, and its structure may differ.", "known_errors": "Against PySCF's r²SCAN with all electrons in 11 small molecules, the gradients at In, Ga and Zn were on average 10 to 12% too small with the usual potentials, and 2 to 4% with semicore ones, which free the next s and p shells. With either they were about 4% too small at O, and 3% too large at H. In four cells of amorphous InGaZnO₄, semicore potentials raised In's by 10%, Ga's by 9% and Zn's by 4%. No value here is corrected for that. In five defects' cells with the usual potentials, a cutoff of 600 eV or four k-points moved an element's in r²SCAN by under 1% on average. No larger cell was tried, and no second code has repeated a film.", "lab_check": "Against seven measured couplings of Zn, Ga and O in crystalline oxides and hydroxides, r²SCAN's median miss was 20%, which misses our bar of 15%, LAK's 20% and HSE06's 18%. r²SCAN's were 20 to 26% too small at three Ga, 43% at the one Zn, and up to 17% too large at three O. With semicore potentials, which we tried afterwards, its median miss was 18%. We found none at In or H, or in a film.", "series": "Quadrupole couplings: added H atoms in amorphous In–Ga–Zn oxide (In:Ga:Zn = 1:2:1)", "cell": {"name": "cell 5, site 157", "atoms_with_no_defect": "In18 Ga36 Zn18 O99", "side_Å": 13.03, "film's_density_g/cm³": 5.66}, "charge": "−1", "hydrogen_is": "H on metal", "atoms_within_4_Å_of_the_defect_or_described_below,_by_their_numbers_in_this_cell,_xyz_in_Å": "H 171: 0.00 0.00 0.00; Ga 52: 1.10 -0.95 0.47; Zn 63: -2.11 -0.41 0.77; O 90: -2.21 1.35 -0.25; O 87: -1.11 0.34 2.38; O 91: -0.34 0.73 -2.55; O 103: 2.77 -0.02 0.55; O 84: -1.10 -2.38 1.13; O 130: 1.33 -2.59 -0.37; O 164: -2.49 -0.82 -1.41; O 169: 1.30 -1.50 2.30; Ga 37: -2.14 0.96 -2.10; O 131: 2.26 1.97 -1.01; Ga 33: 2.44 1.84 0.92; Ga 47: 1.07 1.90 -2.36; O 132: 1.00 2.87 1.46; O 125: 2.20 -0.86 -2.44; Ga 28: -0.17 -0.92 3.30; Ga 23: -0.30 -3.47 -0.13; Zn 55: 3.42 0.30 -1.40; Ga 45: -2.16 3.03 0.31", "about_this_form": ["This form came from a search for H on metal, which usually isn't the lowest at this charge: in r²SCAN a hydroxyl beside a metal–metal bond is often lower."], "nuclei": [{"nucleus": "²H of atom 171", "is": "an H on metal", "neighbours_(and_how_many_O_each_metal_has)": "Ga at 1.53 Å (3 O); nearest O at 2.60 and 2.65 Å", "C_Q_MHz": {"r²SCAN": 0.081, "LAK": 0.084, "HSE06": 0.081}, "η": {"r²SCAN": 0.13, "LAK": 0.14, "HSE06": 0.14}}, {"nucleus": "¹⁷O of atom 169", "is": "the most changed O within 4 Å", "neighbours_(and_how_many_O_each_metal_has)": "Ga at 1.87 Å (4 O), Ga at 1.92 Å (3 O), Zn at 2.02 Å (4 O), In at 2.31 Å (6 O)", "from_the_defect_Å": 3.04, "in_the_perfect_film": "Ga at 1.82 Å (4 O), Ga at 2.05 Å (5 O), Zn at 2.10 Å (5 O), In at 2.16 Å (6 O)", "moved_from_there_Å": 0.08, "in_the_perfect_film_in_r²SCAN": {"C_Q_MHz": -2.35, "η": 0.44}, "C_Q_MHz": {"r²SCAN": 2.32, "LAK": 2.23, "HSE06": 2.33}, "η": {"r²SCAN": 0.06, "LAK": 0.08, "HSE06": 0.14}}, {"nucleus": "⁷¹Ga of atom 52", "is": "the nearest metal to an H on metal", "neighbours": "O at 1.85, 1.92 and 1.92 Å; H at 1.53 Å; nearest metal Ga at 2.94 Å", "from_the_defect_Å": 1.53, "in_the_perfect_film": "O at 1.83, 1.90, 1.91, 2.00 and 2.05 Å; nearest metal Ga at 2.80 Å", "moved_from_there_Å": 0.4, "in_the_perfect_film_in_r²SCAN": {"C_Q_MHz": -20.5, "η": 0.41}, "C_Q_MHz": {"r²SCAN": -34.2, "LAK": -34.4, "HSE06": -35.0}, "η": {"r²SCAN": 0.65, "LAK": 0.65, "HSE06": 0.65}}], "other_atoms_within_4_Å": {"columns": "the atom (and its neighbours), its distance from the defect in Å, C_Q in MHz in the perfect film in r²SCAN, the same here in r²SCAN, LAK and HSE06, and η here in r²SCAN", "rows": ["Zn 63 (5 O) 2.29 -13.6 16.6 17.0 17.0 0.96", "O 90 (Ga2Zn) 2.60 4.63 4.67 4.23 4.90 0.59", "O 87 (Ga2Zn) 2.65 4.95 5.50 5.08 5.70 0.34", "O 91 (InGa2) 2.68 5.55 6.06 5.68 6.27 0.17", "O 103 (InGa2Zn) 2.83 2.36 1.41 1.39 1.40 0.91", "O 84 (Ga2Zn) 2.85 5.41 5.19 4.94 5.34 0.47", "O 130 (Ga3, was Ga3Zn) 2.93 -2.13 4.76 4.39 5.00 0.27", "O 164 (InGa2Zn) 2.98 4.44 2.56 2.40 2.67 0.31", "Ga 37 (5 O) 3.14 8.0 11.1 11.1 11.5 0.63", "O 131 (Ga2Zn, was Ga2) 3.16 -5.40 -4.98 -4.69 -5.17 0.78", "Ga 33 (5 O) 3.19 8.9 -9.8 -10.0 -10.3 0.91", "Ga 47 (4 O) 3.21 -20.9 23.7 23.7 24.5 0.73", "O 132 (Ga2Zn) 3.37 -4.20 -3.48 -3.30 -3.64 0.89", "O 125 (InGaZn, was InGa2Zn) 3.39 -1.61 4.93 4.55 5.14 0.52", "Ga 28 (4 O) 3.43 17.0 14.2 14.2 14.6 0.56", "Ga 23 (4 O, was 5 O) 3.48 -21.3 24.7 24.7 25.6 0.76", "Zn 55 (4 O) 3.70 -20.9 19.5 19.8 19.9 0.61", "Ga 45 (4 O) 3.74 19.0 -21.6 -21.6 -22.4 0.78"]}, "run_times": ["r²SCAN ground state, with core levels and field gradients, in VASP, 2 runs (171 to 172 atoms): 551 to 727 s each on 16 vCPUs (AMD EPYC).", "LAK ground state, with core levels and field gradients, in VASP (172 atoms): 871 s on 16 vCPUs (AMD EPYC).", "HSE06 ground state, with core levels and field gradients, in VASP (172 atoms): 4,059 s on 16 vCPUs (AMD EPYC)."]}